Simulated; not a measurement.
{"formula": "TbCd", "space_group": "Pm-3m", "property": "Raman spectrum", "method": {"name": "harmonic modes at Γ, from force constants by displacements in r²SCAN", "program": "Our DFT code, with our own scripts for the modes and their symmetries", "known_error": "In our tests on 8 metals, half of 23 measured Raman lines were met within 2.1%, but three were 13 to 15% off."}, "notes": ["Scattering by magnons is left out.", "The k-points can move a metal's low modes far: in our tests a denser mesh raised one by half in one metal, and made a large imaginary one real in another.", "Our tests of these vibrations against measurement had no crystal with a partly filled 4f shell in the core.", "The remaining notes are on the crystal's structure and ground state.", "Tb is calculated as trivalent, with its 4f electrons held in the core, so their moment and levels are left out. Its PAW file is pslibrary's, regenerated with an added f projector that was set by agreement with VASP."], "caution": "Some of these results are doubtful; see the notes after them.", "structure": {"cell": {"a": 3.738}, "sites": [["Tb", "1a", 0, 0, 0], ["Cd", "1b", 0.5, 0.5, 0.5]], "relaxed_in": "r²SCAN", "starting_structure": "a measured one from the Crystallography Open Database"}, "values": {"lines_allowed_by_symmetry": 0, "strongest_line_cm-1": null, "strongest_line_percent_of_area": null, "strongest_line_efficiency_1e-9_per_cm_per_sr": 0, "total_efficiency_1e-9_per_cm_per_sr": 0, "lines": [], "optical_modes_by_where_symmetry_allows_them": {"infrared": "T1u"}}, "ground_state": {"method": "r²SCAN", "program": "our DFT code", "energy_above_hull_meV_per_atom": 0, "magnetic_order_without_4f_moments": "ferromagnetic", "kind_of_order_is_decided_in_this_method": false}, "notes_on_the_results": {"notes": ["The run for the vibrations, on its own k-mesh and smearing, lost the crystal's weak moments. The largest, on Tb, went from 0.045 to 0.000 μB. So these frequencies aren't those of the crystal's own magnetic state, which may have others.", "There is no first-order Raman line. Weaker scattering by pairs of phonons isn't calculated.", "The forces are far from proportional to the displacements, so these frequencies are rough.", "A separate calculation of its harmonic spectrum, by frozen waves, found no imaginary mode at its own wavevectors.", "The remaining notes are on the crystal's structure and ground state.", "DFT often gives a metal weak moments, outside its 4f shells, that the real one lacks, so this one's may not be real. In the real crystal, ordered 4f spins can induce such weak moments, and set their order."]}, "run_times": {"this_property": ["Our DFT code, r²SCAN finite-difference Γ-point phonons with their ground state (2 atoms, 4,000 k-points, spin-polarised): 79 s on 16 vCPUs (Intel Xeon)."]}}